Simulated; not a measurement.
{"material": "amorphous Sn₈₀Ga₂₀ oxide", "nominal_atomic_percent": {"Ga": 6.9, "O": 65.52, "Sn": 27.59}, "how_its_cells_were_made": "The learned potential PET-MAD-S 1.6 cooled 6 melts of about 100 atoms (starting temperature 3200 to 3500 K) at 71 to 76 K/ps, with its pressure corrected to DFT's, to 45% of their starting temperature, and then to 300 K in a few ps. VASP, in r²SCAN+rVV10 without spin, then relaxed each glass's atoms and volume at 0 K. Springs kept the hot anions from pairing. So fast a quench leaves more disorder than a real glass has, and the composition may really crystallise or unmix.", "cell": "Number 2 of 6. One cell's values scatter about the glass's.", "atoms_in_the_cell": {"Ga": 8, "O": 66, "Sn": 27}, "structure": {"method": "A learned potential's quench, last relaxed in r²SCAN+rVV10 by our DFT code.", "cubic_cell_side_angstrom": 10.8, "positions_angstrom": {"Ga": [[5.63, 9.58, 10.03], [9.08, 3.11, 4.68], [1.65, 3.97, 8.22], [6.9, 5.46, 6.31], [6.93, 9.56, 2.2], [4.07, 3.48, 6.68], [2.53, 7.85, 5.63], [10.63, 4.4, 2.48]], "O": [[9.56, 6.68, 9.62], [2.25, 8.93, 0.26], [4.52, 2.18, 5.46], [3.07, 10.77, 7.44], [2.52, 7.65, 7.51], [5.57, 2.97, 10.34], [7.74, 4.54, 4.55], [0.31, 10.18, 2.25], [0.11, 3.01, 8.87], [7.49, 2.02, 5.01], [6.64, 8.1, 10.67], [7.74, 2.04, 0.6], [10.69, 7.84, 1.12], [9.08, 5.52, 2.06], [7.01, 3.44, 7.61], [1.15, 2.13, 2.04], [4.34, 8.44, 9.2], [1.37, 5.26, 2.06], [3.39, 4.77, 7.87], [6.43, 10.68, 0.77], [6.07, 6.25, 2.96], [2.13, 2.97, 6.7], [3.91, 6.72, 4.78], [5.23, 8.55, 2.14], [2.39, 3.25, 9.88], [9.83, 6.89, 4.21], [6.47, 3.53, 2.29], [2.35, 0.98, 4.56], [6.52, 9.55, 4.02], [8.52, 1.6, 8.59], [8.27, 4.2, 9.75], [3.64, 6.31, 1.71], [10.37, 3.84, 0.64], [9.48, 9.49, 4.48], [8.16, 0.27, 2.79], [0.51, 5.32, 7.67], [10.23, 1.36, 4.48], [1.59, 6.15, 5.2], [1.87, 7.69, 2.94], [4.18, 0.01, 9.97], [5.09, 1.46, 3.21], [1.56, 0.55, 10.16], [1.11, 8.96, 5.17], [0.46, 0.25, 7.11], [9.13, 9.51, 10.59], [0.68, 9.09, 9.01], [6.02, 0.13, 6.24], [3.97, 9.15, 5.15], [10.06, 0.96, 0.42], [4.75, 5.73, 10.21], [6.94, 7.08, 5.25], [6.74, 10.67, 9.02], [4.73, 2.17, 7.99], [8.76, 5.27, 6.86], [8.13, 8.06, 2.19], [9.22, 2.94, 2.7], [10.63, 4.28, 4.37], [3.54, 3.85, 3.55], [7.12, 5.65, 0.43], [1.97, 6.4, 9.84], [10.3, 7.62, 6.93], [8.51, 10.45, 6.68], [5.37, 4.5, 5.68], [3.82, 1.87, 1.07], [5.95, 5.99, 7.92], [9.95, 2.9, 6.38]], "Sn": [[5.48, 6.78, 1.07], [0.1, 8.49, 3.41], [7.82, 10.77, 4.86], [1.87, 7.04, 0.98], [0.44, 7.1, 8.65], [10.28, 9.54, 6.36], [0.81, 1.71, 5.91], [6.33, 4.65, 9.4], [6.69, 1.38, 7.61], [10.51, 5.79, 5.81], [5.87, 1.84, 1.36], [3.88, 1.96, 9.8], [8.66, 7.49, 0.32], [7.98, 6.37, 3.57], [0.72, 2.37, 10.7], [4.03, 0.25, 5.77], [2.68, 9.72, 9.06], [5.92, 3.19, 4.24], [0.38, 9.81, 0.21], [10.03, 1.07, 2.52], [5.34, 7.93, 4.15], [8.29, 3.95, 1.01], [2.72, 5.7, 3.52], [3.91, 6.56, 8.58], [8.24, 0.48, 10.24], [3.01, 2.03, 2.93], [9.12, 3.54, 8.07]]}}, "density": {"method": "The volume that VASP's r²SCAN+rVV10 gave after the learned potential's quench.", "known_error": "It was 4% from the measured density (root mean square) in 45 oxide glasses and dense films.", "g_per_cm3": 6.35}, "thermal_conductivity": {"method": "Calculated by the harmonic theory of Allen and Feldman, in r²SCAN+rVV10 without spin, by our plane-wave PAW DFT code. That relaxed the cell's atoms again at its volume, to 0.003 eV/Å, and found its force constants by perturbation theory, at 500 eV and Γ. They were interpolated to 4×4×4 wavevectors, with the long-ranged forces of the Born charges. A mode's diffusivity sums its couplings to the others by the heat flux, and we gave that sum's delta function a Gaussian's standard deviation of 1.1 meV, which is four spacings of the lower half of the modes. The modes have Bose–Einstein statistics, and the structure is frozen at every temperature. Anharmonicity, the long free paths of sound waves, any electrons' heat and a film's interfaces are left out.", "known_error": "It usually reads low, and it failed its check on films. For about 55 bulk oxide glasses at room temperature, it gave a median 0.8 of the measured value, and 0.65 to 1.1 for eight in ten. About a quarter of those were measured as diffusivities, which we multiplied by our own heat capacities. For 19 oxide and nitride films the median was 0.8 too, but that range was 0.5 to 1.6, and it predicted the changes between one laboratory's films no better than assuming none. In–Zn and In–Ga–Zn oxides read 0.45 to 0.75, and no oxide of Hf or Zr could be checked. Other temperatures are nearly unchecked, and the cold values can be much lower still, as Si₃N₄'s was at 100 K.", "at_300_k_w_per_m_k": 0.854, "along_x_y_and_z_at_300_k_w_per_m_k": [0.911, 0.841, 0.809], "by_temperature_w_per_m_k": {"100 K": 0.431, "150 K": 0.592, "200 K": 0.709, "250 K": 0.794, "300 K": 0.854, "400 K": 0.928, "500 K": 0.97, "600 K": 0.994}}, "dielectric_response": {"method": "Perturbation theory in r²SCAN+rVV10 by our DFT code, on a shifted 2×2×2 mesh, with the ions' part from the harmonic modes at Γ. One soft mode can dominate that part in a cell.", "known_error": "These weren't themselves checked against measurements. In 356 oxide cells both constants were a median 2% above those of a method in VASP, whose static constant erred by about 25% against measured oxides. That one was 1.6 to 1.8 times too high for five of nine films with much La or Zr, and only 0.4 to 0.6 of the four highest measured constants, those of Nb₂O₅, SrTa₂O₆, LaLuO₃ and a bismuth borate.", "electronic_dielectric_constant": 4.19, "static_dielectric_constant": 14.7, "mean_born_charges_e": {"Ga": 3.18, "O": -2.07, "Sn": 4.12}}, "run_times": ["r²SCAN+rVV10 relaxation, perturbation theory with a field and Allen–Feldman sums in our DFT code (101 atoms): 627 s on 16 vCPUs (AMD EPYC)."]}